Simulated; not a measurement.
{"formula": "BaAgSeI", "space_group": "R-3m", "property": "refractive index and optical absorption", "method": {"name": "r²SCAN+rVV10 by independent particles, moved to HSE06's gap, without excitons, local fields, phonons or spin–orbit coupling", "program": "dft", "known_error": "In our tests on 54 crystals with direct gaps over 1.2 eV, it missed the refractive index measured below the gap by 3% on average, while Abbe numbers were about a quarter too high, and absorption near the edge was often only half the measured."}, "notes": ["Local fields would lower the index and the absorption most for light polarised perpendicular to its layers. In our tests on four layered semiconductors, that index less the one within the layers was 0.2 to 0.6 too high, so a large birefringence may be half the real one, and a small one many times too small or of the wrong sign. If p, d or f levels of I form a band edge, spin–orbit coupling mixes them, which can brighten a weak or forbidden transition, though not one that parity forbids.", "The onsets share the error of HSE06's gap. In our tests on 80 compounds of Cu or Ag, HSE06 missed the measured gap by 0.35 eV on average, and was usually too narrow.", "The remaining notes are on the crystal's structure and ground state.", "r²SCAN+rVV10 puts Cu's and Ag's filled d levels too high, so such a compound's gap is typically 0.6 to 1.1 eV too narrow, and can close."], "caution": "Some of these results are doubtful; see the notes after them.", "structure": {"cell": {"a": 4.643, "c": 44.201}, "sites": [["Ag", "6c", 0, 0, 0.1882], ["Ba", "6c", 0, 0, 0.418], ["Se", "6c", 0, 0, 0.1266], ["I", "6c", 0, 0, 0.2954]], "relaxed_in": "r²SCAN+rVV10", "starting_structure": "a calculated one from the Alexandria database"}, "values": {"refractive_index_at_long_wavelengths": 2.26, "electronic_permittivity": 5.1, "refractive_index_at_589_nm": 2.44, "refractive_index_at_589_nm_by_polarisation": {"across c": 2.46, "along c": 2.38}, "birefringence_at_long_wavelengths": 0.038, "birefringence_at_589_nm": 0.082, "abbe_number": null, "onset_of_direct_absorption_at_1_per_μm_eV": 2.47, "onset_above_band_gap_eV": 0.05, "onset_of_direct_absorption_at_10_per_μm_eV": 3.34, "direct_absorption_at_589_nm_per_μm": 0, "efficiency_of_an_ideal_solar_cell_0.5_μm_thick_by_direct_absorption_percent": 13.0}, "ground_state": {"method": "r²SCAN+rVV10", "program": "dft", "energy_above_hull_meV_per_atom": 81, "magnetic_order": "none"}, "notes_on_the_results": {"notes": ["Every transition is moved up by 0.57 eV, which makes the least direct gap 2.42 eV, as in HSE06. That is also its band gap.", "The transition across r²SCAN+rVV10's least direct gap, at Γ, is weak: its Kane energy 2|p|²/m is 0.70 eV, as a mean over polarisations (0.00 across c and 2.1 along c). The first transition at that point whose mean Kane energy is 1 eV or more lies 0.05 eV higher.", "The polarisations' onsets lie close together: their spread, from where one reaches 1 per μm to where all do, is 0.02 eV.", "Up to 9 eV, the mean ε₂, smoothed by 0.1 eV, has peaks of 6.0 at 4.5 eV, 6.3 at 6.9 eV and 5.9 at 8.1 eV.", "The mean index rises by 0.2550 from 656 to 486 nm, for an Abbe number of 5.6, which doesn't count, since the crystal absorbs at or near those wavelengths.", "Sunlight (AM1.5G) offers 7.3 mA/cm² above the band gap of 2.42 eV, of which a film 500 nm thick on a mirror, with no reflection at its front, absorbs 6.7. With only the radiative loss of a perfect absorber with that gap, a film's efficiency would be 13.0%.", "Spin–orbit coupling, which is left out, narrows the least direct gap by 0.13 eV, and may move the onsets by as much."]}, "run_times": {"this_property": ["HSE06 single point with band energies (8 atoms, 49 k-points, bands at 3 k-points): 39 s on 16 vCPUs (Intel Xeon).", "r²SCAN+rVV10 single point with independent-particle optics (8 atoms, 100 k-points, 120 bands, k·p interpolation between the k-points): 65 s on 4 vCPUs (Intel Xeon).", "r²SCAN+rVV10 single point with independent-particle optics (8 atoms, 100 k-points, 1 k-point for the optics, 27 empty bands): 39 s on 4 vCPUs (Intel Xeon).", "Together these used 17 vCPU-minutes."]}}